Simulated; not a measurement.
{"formula": "MoOF", "space_group": "C2/m", "property": "one free layer's structure and bands, and the energy to peel it off the crystal", "method": {"name": "r²SCAN+U+rVV10 (U = 2.7 eV on Mo), with HSE06 for the gap that is marked so", "program": "our DFT code", "known_error": "Layers with moments or a Hubbard U are all but untested against measurement, and in our tests of r²SCAN+rVV10 on others its exfoliation energies lay within the wide scatter of measurements for three crystals and 35% under the one measurement for a fourth, the gaps of 11 monolayers were on average a fifth narrower than tunnelling spectra give on a substrate (which itself narrows them), and the ionisation energies of three dichalcogenides were within 0.15 eV of the usual values on a substrate, so that with the narrow gaps their affinities came out 0.4 to 0.6 eV too large, while wide-gap BN's ionisation energy was 1.5 eV too small. Those tests were all without HSE06."}, "notes": ["Here k is in the reciprocal vectors of the layer's cell.", "The layer's gap and levels depend on the Hubbard U, and on the program: in our tests on three such layers, two programs' gaps differed by 0.03 to 0.5 eV.", "The layer's values leave out spin–orbit coupling.", "The free layer keeps the order of spins that it has within the crystal, though the crystal as a whole is antiferromagnetic, and no other was tried.", "The shortest contact between the crystal's layers is F–F.", "The layer was relaxed with about 14 Å of vacuum between its images, keeping its symmetry, and wasn't tested for distortions or unstable vibrations. Its cell is converged to about 0.3% by its stress, with any steps made between relaxations in fixed cells.", "The space group and the ground state are the bulk crystal's, as are the sizes of the errors in the later notes, though their warnings about the method hold for the layer too.", "The remaining notes are on the crystal's structure and ground state.", "In r²SCAN+U, our DFT code puts Mo₂O₃, of which our lists have no measured sample, 0.2 eV per Mo below a mixture of Mo and MoO₂, with the metal at its fitted energy. VASP, whose U acts on other orbitals, puts it 0.1 eV above. So the energy of a reaction in which trivalent Mo changes its valence is unsure by a few tenths of an eV per Mo, which can bear on the energy above the hull.", "r²SCAN+U+rVV10 can choose the wrong magnetic order, or give one to a crystal that really has none."], "caution": "Some of these results are doubtful; see the notes after them.", "values": {"exfoliation_energy_meV_per_Å2": 26.5, "exfoliation_energy_meV_per_atom": 86, "exfoliation_energy_from_a_better_stacking_meV_per_Å2": 31.5, "layer_band_gap_eV": 2.96, "layer_gap_is_direct": false, "layer_least_direct_gap_within_one_spin_eV": 3.37, "layer_valence_top_at": "Γ", "layer_conduction_bottom_at": "a point near k = (0.44, 0.38)", "layer_band_gap_hse06_eV": 2.76, "layer_ionisation_energy_eV": 5.56, "layer_electron_affinity_eV": 2.6, "layer_magnetic_order": "ferromagnetic", "layer_net_moment_μB_per_formula_unit": 3.0, "layer_thickness_between_outermost_nuclei_Å": 1.9, "layer_strain_when_freed_percent": {"least": -0.9, "greatest": -0.6}, "layer_spacing_in_the_crystal_Å": 3.89, "shortest_contact_between_layers_Å": 2.84}, "structure": {"free_layer": {"layer_group_in_its_standard_setting": "p2_1/m11", "cell": {"a": 3.312, "b": 5.8, "gamma": 90.0}, "columns": ["element", "x", "y", "height_Å", "moment_within_its_sphere_μB"], "atoms": [["Mo", 0.75, 0.2683, -0.037, 1.71], ["Mo", 0.25, 0.7317, 0.037, 1.71], ["O", 0.25, 0.4158, -0.899, 0.08], ["O", 0.75, 0.5842, 0.899, 0.08], ["F", 0.75, 0.9203, -0.949, 0.05], ["F", 0.25, 0.0797, 0.949, 0.05]], "relaxed_in": "r²SCAN+U+rVV10 (U = 2.7 eV on Mo)"}, "bulk_crystal": {"cell": {"a": 9.784, "b": 3.331, "c": 5.854, "beta": 127.28}, "sites": [["Mo", "4i", 0.24, 0, 0.2589], ["O", "4i", 0.365, 0, 0.6938], ["F", "4i", 0.1368, 0, 0.7994]], "relaxed_in": "r²SCAN+U+rVV10 (U = 2.7 eV on Mo)", "starting_structure": "a calculated one from the Alexandria database"}}, "ground_state": {"method": "r²SCAN+U+rVV10", "program": "our DFT code", "energy_above_hull_meV_per_atom": 194, "magnetic_order": "antiferromagnetic"}, "notes_on_the_results": {"notes": ["By an estimate from runs of rigid layers, the crystal would gain 5.0 meV/Å² by sliding its layers to another stacking.", "Where the edges lie is less sure than the gap, since other valleys may come close.", "In HSE06, by our DFT code, at the same positions and without spin–orbit coupling, the layer's gap is 2.76 eV. The crystal's gap in HSE06 is 2.75 eV.", "The remaining notes are on the crystal's structure and ground state.", "Another structure of this formula, one built by analogy with a form of CrOF, in space group P2_1/c, lies 122 meV per atom below the crystal.", "A U works against bonds between atoms of Mo or W, and favours moments in their place. In this crystal, atoms of Mo or W have moments, and their polyhedra share edges or faces. Not all such neighbours really bond. But if these do, their moments, their couplings and the gap may be false, and a form with shorter bonds may be more stable. An oxide may also seem much more stable than it is: of 36 with such moments, the U lowered the energy above the hull in 28, and by over 100 meV per atom in 11.", "The gap in r²SCAN+U+rVV10 may be too narrow, but a U on Mo or W can also open a gap in a crystal that is really a metal."]}, "run_times": {"this_property": ["Our DFT code, r²SCAN+U+rVV10 single point, 10 runs (12 atoms, 112 k-points, spin-polarised): 5 to 18 s each on 16 vCPUs, summing to 1.9 min.", "Our DFT code, r²SCAN+U+rVV10 single point, 2 runs (6 atoms, 28 k-points, spin-polarised, cell with vacuum): 9 to 10 s each on 4 vCPUs (AMD EPYC).", "Our DFT code, r²SCAN+U+rVV10 relaxation in a fixed cell, 4 runs (6 atoms, 28 k-points, spin-polarised, cell with vacuum): from 6 s (4 steps) to 9 s (5 steps) on 16 vCPUs (AMD EPYC), summing to 29 s.", "Our DFT code, r²SCAN+U+rVV10 single point with band energies, 2 runs (6 atoms, 28 k-points, spin-polarised, cell with vacuum): 6 s (bands at 84 k-points) and 10 s (bands at 38 k-points) on 16 vCPUs (AMD EPYC).", "Our DFT code, HSE06 single point with band energies, 3 runs (spin-polarised): from 17 s (6 atoms, 30 k-points, bands at 5 k-points) to 25 s (12 atoms, 72 k-points, bands at 5 k-points) on 16 vCPUs, summing to 66 s.", "Our DFT code, PBEsol+U single point, 2 runs (spin-polarised): 6 s (6 atoms, 15 k-points, cell with vacuum) and 6 s (12 atoms, 30 k-points) on 4 vCPUs (AMD EPYC).", "Our DFT code, HSE06 single point, 2 runs (spin-polarised): 17 s (6 atoms, 30 k-points) and 20 s (12 atoms, 72 k-points) on 16 vCPUs (AMD EPYC).", "Together these used 71 vCPU-minutes."]}}